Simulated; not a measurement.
{"formula": "Ag2WO4", "space_group": "Pnnm", "property": "electric field gradients and quadrupole couplings", "method": {"name": "r²SCAN", "program": "dft", "known_error": "In our tests on 74 crystals, 83 quadrupole couplings of various elements lay typically 10% from the measured ones, and within 25% four times in five, though small ones can be far off."}, "notes": ["The gradients are for atoms at rest. Vzz is the tensor's principal value of largest size. A coupling is the size of eQVzz/h, for the isotope's tabulated quadrupole moment Q (Stone, IAEA, INDC(NDS)-0833, 2021). A site's number counts its element's sites in the structure's order.", "Spin–orbit coupling is left out, which can move the gradients at and beside W. In our tests it moved some heavy elements' by next to nothing, and Bi's in Bi₂Se₃ by over half.", "We haven't compared a gradient at W1 and W2 with measurement, so the known error doesn't cover it.", "The remaining notes are on the crystal's structure and ground state.", "r²SCAN puts Cu's and Ag's filled d levels too high, so such a compound's gap is typically 0.8 to 1.5 eV too narrow, and can close."], "caution": "Some of these results are doubtful; see the notes after them.", "values": {"sites": {"Ag1": {"Vzz_1e21_V_per_m2": -12.5, "asymmetry": 0.48}, "Ag2": {"Vzz_1e21_V_per_m2": -14.6, "asymmetry": 0.14}, "Ag3": {"Vzz_1e21_V_per_m2": -11.0, "asymmetry": 0.53}, "Ag4": {"Vzz_1e21_V_per_m2": -11.1, "asymmetry": 0.36}, "W1": {"Vzz_1e21_V_per_m2": -16.3, "asymmetry": 0.66}, "W2": {"Vzz_1e21_V_per_m2": 20.6, "asymmetry": 0.38}, "O1": {"Vzz_1e21_V_per_m2": 2.95, "asymmetry": 0.46, "Vzz_axis": "towards a neighbouring W", "isotope": "17O", "quadrupole_coupling_size_MHz": 1.83, "highest_NQR_line_MHz": 0.527}, "O2": {"Vzz_1e21_V_per_m2": 2.67, "asymmetry": 0.41, "Vzz_axis": "at 29° to its shortest bond (to W)", "isotope": "17O", "quadrupole_coupling_size_MHz": 1.65, "highest_NQR_line_MHz": 0.481}, "O3": {"Vzz_1e21_V_per_m2": -4.44, "asymmetry": 0.47, "Vzz_axis": "at 79° to its shortest bond (to W)", "isotope": "17O", "quadrupole_coupling_size_MHz": 2.75, "highest_NQR_line_MHz": 0.792}, "O4": {"Vzz_1e21_V_per_m2": 2.56, "asymmetry": 0.95, "Vzz_axis": "at 71° to its shortest bond (to W)", "isotope": "17O", "quadrupole_coupling_size_MHz": 1.58, "highest_NQR_line_MHz": 0.422}, "O5": {"Vzz_1e21_V_per_m2": 3.23, "asymmetry": 0.56, "Vzz_axis": "at 73° to its shortest bond (to W)", "isotope": "17O", "quadrupole_coupling_size_MHz": 2.0, "highest_NQR_line_MHz": 0.568}}}, "structure": {"cell": {"a": 6.169, "b": 10.136, "c": 12.125}, "sites": [["Ag", "2a", 0, 0, 0], ["Ag", "2c", 0, 0.5, 0], ["Ag", "4e", 0, 0, 0.2818], ["Ag", "8h", 0.0117, 0.2456, 0.1491], ["W", "4f", 0, 0.5, 0.3558], ["W", "4g", 0.4858, 0.7262, 0], ["O", "4g", 0.2961, 0.3896, 0], ["O", "4g", 0.3391, 0.916, 0], ["O", "8h", 0.1655, 0.6535, 0.3896], ["O", "8h", 0.1823, 0.1748, 0.3867], ["O", "8h", 0.1857, 0.4228, 0.2637]], "relaxed_in": "r²SCAN", "starting_structure": "a calculated one from the Materials Project"}, "ground_state": {"method": "r²SCAN", "program": "dft", "energy_above_hull_meV_per_atom": 0, "magnetic_order": "none"}, "notes_on_the_results": {"notes": ["By Löwdin's projections, O1's p orbital along the axis of Vzz holds 1.59 electrons, and the two across it 1.66 each on average; O3's p orbital along the axis of Vzz holds 1.73 electrons, and the two across it 1.63 each on average; O5's p orbital along the axis of Vzz holds 1.60 electrons, and the two across it 1.64 each on average. These counts move charge from anions to cations, so they compare only between sites with like neighbours, and to about 0.03 electron. In our tests an imbalance of under 0.2 electron followed the gradient poorly.", "Where the asymmetry is near 1, Vzz's sign and axis say little.", "The remaining notes are on the crystal's structure and ground state.", "The crystal's relaxation began in space group Pnn2 with 56 atoms in the primitive cell, and ended within 0.03 Å of the higher symmetry of space group Pnnm."]}, "run_times": {"this_property": ["r²SCAN single point with electric field gradients (56 atoms, 48 k-points): 58 s on 16 vCPUs (AMD EPYC).", "r²SCAN single point (56 atoms, 48 k-points): 59 s on 16 vCPUs (AMD EPYC).", "Together these used 31 vCPU-minutes."]}}